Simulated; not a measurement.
{"material": "amorphous Zn₇₈Ga₁₂W₁₀ oxide", "nominal_atomic_percent": {"Ga": 5.31, "O": 55.75, "W": 4.42, "Zn": 34.51}, "how_its_cells_were_made": "The learned potential PET-MAD-S 1.6 cooled 6 melts of about 99 atoms (starting temperature 2400 to 2600 K) at 53 to 56 K/ps, with its pressure corrected to DFT's, to 45% of their starting temperature, and then to 300 K in a few ps. VASP, in r²SCAN+rVV10 without spin, then relaxed each glass's atoms and volume at 0 K. Springs kept the hot anions from pairing. So fast a quench leaves more disorder than a real glass has, and the composition may really crystallise or unmix.", "cell": "Number 5 of 6. One cell's values scatter about the glass's.", "atoms_in_the_cell": {"Ga": 4, "O": 55, "W": 5, "Zn": 34}, "structure": {"method": "A learned potential's quench, last relaxed in r²SCAN+rVV10 by our DFT code.", "cubic_cell_side_angstrom": 10.584, "positions_angstrom": {"Ga": [[0.38, 8.64, 4.84], [6.95, 2.83, 8.19], [3.89, 3.74, 0.51], [8.52, 4.82, 6.19]], "O": [[7.89, 3.2, 6.67], [0.2, 9.98, 6.15], [9.19, 2.18, 4.02], [2.16, 3.37, 1.05], [8.72, 5.25, 4.42], [4.73, 2.1, 0.39], [6.29, 1.52, 4.42], [3.61, 4.42, 9.37], [5.47, 5.21, 7.49], [8.08, 9.47, 10.32], [0.31, 3.6, 9.26], [7.81, 6.17, 7.21], [4.45, 0.46, 2.52], [7.18, 3.93, 9.7], [6.08, 8.98, 1.08], [6.43, 6.99, 9.71], [1.76, 1.01, 3.45], [10.53, 0.54, 8.64], [4.84, 5.21, 1.02], [7.52, 1.35, 9.15], [9.57, 8.22, 8.1], [9.47, 10.54, 1.91], [1.6, 6.6, 8.33], [4.2, 2.99, 3.32], [4.95, 10.09, 8.59], [6.96, 6.06, 2.6], [2.6, 4.32, 6.49], [1.09, 3.86, 4.0], [6.66, 3.23, 2.13], [0.51, 8.58, 0.01], [1.85, 9.33, 8.33], [7.64, 0.09, 6.35], [3.54, 5.76, 4.3], [7.1, 0.86, 1.74], [9.06, 6.12, 10.49], [8.78, 7.97, 1.9], [3.57, 8.11, 10.09], [4.22, 7.47, 7.02], [5.23, 2.32, 7.83], [9.49, 3.6, 1.51], [1.22, 7.1, 5.52], [9.23, 8.09, 5.0], [0.64, 2.04, 6.39], [2.73, 0.08, 6.3], [4.59, 9.49, 4.87], [1.6, 0.57, 0.61], [3.96, 7.59, 2.49], [6.18, 6.77, 5.06], [1.75, 6.39, 0.29], [10.29, 5.09, 6.62], [2.38, 1.52, 8.49], [0.59, 6.16, 2.72], [6.7, 8.47, 7.33], [1.49, 8.95, 3.43], [7.07, 9.24, 3.37]], "W": [[7.85, 9.54, 1.59], [1.23, 0.58, 7.29], [6.01, 6.85, 6.81], [5.57, 1.92, 2.85], [1.87, 7.99, 9.5]], "Zn": [[8.81, 9.17, 6.56], [2.73, 1.54, 1.83], [1.01, 1.92, 10.03], [10.4, 6.93, 1.12], [4.03, 3.73, 7.54], [3.59, 6.65, 0.89], [8.11, 4.4, 2.8], [0.75, 4.25, 2.11], [0.89, 3.76, 7.31], [0.47, 2.07, 4.36], [5.11, 6.05, 3.2], [8.95, 1.81, 2.17], [6.81, 10.5, 8.14], [8.16, 1.71, 5.47], [0.82, 10.21, 2.07], [6.77, 2.14, 0.19], [8.28, 7.05, 8.94], [5.47, 8.71, 9.85], [2.92, 3.95, 4.5], [0.03, 6.92, 7.13], [4.14, 9.44, 6.88], [9.79, 9.65, 9.52], [2.92, 6.28, 6.16], [4.22, 1.24, 9.15], [2.95, 10.38, 4.32], [5.02, 9.12, 2.79], [1.72, 4.85, 9.71], [5.59, 5.22, 9.57], [6.39, 10.07, 5.01], [0.14, 5.49, 4.56], [9.16, 4.19, 10.2], [7.99, 7.22, 3.84], [7.29, 6.59, 0.84], [2.27, 7.04, 3.33]]}}, "density": {"method": "The volume that VASP's r²SCAN+rVV10 gave after the learned potential's quench.", "known_error": "It was 4% from the measured density (root mean square) in 45 oxide glasses and dense films.", "g_per_cm3": 6.02}, "thermal_conductivity": {"method": "Calculated by the harmonic theory of Allen and Feldman, in r²SCAN+rVV10 without spin, by our plane-wave PAW DFT code. That relaxed the cell's atoms again at its volume, to 0.003 eV/Å, and found its force constants by perturbation theory, at 500 eV and Γ. They were interpolated to 4×4×4 wavevectors, with the long-ranged forces of the Born charges. A mode's diffusivity sums its couplings to the others by the heat flux, and we gave that sum's delta function a Gaussian's standard deviation of 0.95 meV, which is four spacings of the lower half of the modes. The modes have Bose–Einstein statistics, and the structure is frozen at every temperature. Anharmonicity, the long free paths of sound waves, any electrons' heat and a film's interfaces are left out.", "known_error": "It usually reads low, and it failed its check on films. For about 55 bulk oxide glasses at room temperature, it gave a median 0.8 of the measured value, and 0.65 to 1.1 for eight in ten. About a quarter of those were measured as diffusivities, which we multiplied by our own heat capacities. For 19 oxide and nitride films the median was 0.8 too, but that range was 0.5 to 1.6, and it predicted the changes between one laboratory's films no better than assuming none. In–Zn and In–Ga–Zn oxides read 0.45 to 0.75, and no oxide of Hf or Zr could be checked. Other temperatures are nearly unchecked, and the cold values can be much lower still, as Si₃N₄'s was at 100 K.", "at_300_k_w_per_m_k": 0.726, "along_x_y_and_z_at_300_k_w_per_m_k": [0.724, 0.729, 0.724], "by_temperature_w_per_m_k": {"100 K": 0.433, "150 K": 0.553, "200 K": 0.633, "250 K": 0.688, "300 K": 0.726, "400 K": 0.772, "500 K": 0.798, "600 K": 0.813}}, "dielectric_response": {"method": "Perturbation theory in r²SCAN+rVV10 by our DFT code, on a shifted 2×2×2 mesh, with the ions' part from the harmonic modes at Γ. One soft mode can dominate that part in a cell.", "known_error": "These weren't themselves checked against measurements. In 356 oxide cells both constants were a median 2% above those of a method in VASP, whose static constant erred by about 25% against measured oxides. That one was 1.6 to 1.8 times too high for five of nine films with much La or Zr, and only 0.4 to 0.6 of the four highest measured constants, those of Nb₂O₅, SrTa₂O₆, LaLuO₃ and a bismuth borate.", "electronic_dielectric_constant": 4.22, "static_dielectric_constant": 16.1, "mean_born_charges_e": {"Ga": 2.76, "O": -2.1, "W": 5.99, "Zn": 2.19}}, "run_times": ["r²SCAN+rVV10 relaxation, perturbation theory with a field and Allen–Feldman sums in our DFT code (98 atoms): 572 s on 16 vCPUs (AMD EPYC)."]}